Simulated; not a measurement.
{"formula": "Tl6HgBr8", "space_group": "R-3", "property": "band gap", "method": {"name": "HSE06, without phonons or spin–orbit coupling, but for the values that name the coupling", "program": "dft", "known_error": "In our tests on 150 semiconductors to which it gave 1 to 4 eV, HSE06 missed the measured gap by 0.3 eV on average, and was up to about 1 eV too narrow in ionic ones."}, "notes": ["HSE06's band edges were sought on its k-mesh, at points where the ground state's bands lie at or near their edges, and where its own levels pointed to a narrower gap. So a place that symmetry doesn't fix is usually taken from those bands, and is only rough.", "The change that spin–orbit coupling makes to the gap is from HSE06 made self-consistent with it.", "In our tests on five halides of Tl or Pb, HSE06's gap with the coupling was 0.4 to 1.0 eV narrower than the measured one.", "Coordinates of k are in the reciprocal axes of the conventional cell."], "values": {"band_gap_eV": 2.63, "gap_type": "indirect", "valence_top_at": "near k = (0.23, 0.19, 1.16)", "conduction_bottom_at": "zone-boundary point k = (0, 0, 1.5)", "least_direct_gap_eV": 2.81, "least_direct_gap_at": "near k = (0.1, −0.07, 1.5)", "band_gap_with_spin_orbit_eV": 2.55, "least_direct_gap_with_spin_orbit_eV": 2.73}, "structure": {"cell": {"a": 9.637, "c": 18.973}, "sites": [["Tl", "18f", 0.0134, 0.3992, 0.9214], ["Hg", "3a", 0, 0, 0], ["Br", "6c", 0, 0, 0.335], ["Br", "18f", 0.0028, 0.2432, 0.0844]], "relaxed_in": "r²SCAN+rVV10", "starting_structure": "a calculated one from the Alexandria database"}, "ground_state": {"method": "r²SCAN+rVV10", "program": "dft", "energy_above_hull_meV_per_atom": 42, "band_gap_eV": 2.08, "band_gap_with_spin_orbit_eV": 2.01, "magnetic_order": "none"}, "notes_on_the_results": {"notes": ["At their nearest, the two edges' k-points lie 0.29 Å⁻¹ apart."]}, "run_times": {"this_property": ["HSE06 single point with band energies, 2 runs (15 atoms): 25 s (3×3×3 k-mesh, bands at 6 k-points) and 25 s (9 k-points, bands at 3 k-points) on 16 vCPUs.", "HSE06+SOC single point with band energies (15 atoms, 9 k-points, bands at 3 k-points): 2.0 min on 32 vCPUs (Intel Xeon).", "Together these used 77 vCPU-minutes."]}}